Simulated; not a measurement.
{"formula": "YPt", "space_group": "Cmcm", "property": "optical response and colour of a metal", "method": {"name": "r²SCAN", "program": "dft", "known_error": "In our tests on 21 metals, its reflectance near 633 nm missed the measured one by 4 percentage points in the median, but by 19 to 28 in copper, TiN and AuAl₂, and in an earlier test by 38 in VN."}, "notes": ["The spectrum is that of independent particles, without local fields or spin–orbit coupling. The free electrons' damping isn't calculated, but taken as 0.1 eV. The transitions between bands are smeared by 0.1 eV, and their lifetimes, which would smooth peaks and dips, are left out.", "A reflectance is a flat surface's at normal incidence, and the colour is that of its mirror reflection in daylight. They and ε are means over polarisations. The film is free-standing and has that mean ε, and the sunlight is AM1.5G. The sphere is far smaller than the wavelength, and a value for a range is a mean over photon energy. The dip is the lowest clear local minimum from 390 to 750 nm, and its place is only rough.", "The lowest plasmon is taken as the first energy at which ε₁ rises through zero with an ε₂ under 2, or under 5 if that zero is sharp. The strongest peak of energy loss can lie far higher. Over 8 eV ε₁ often grazes zero, so the plasmon can be many eV wide, and another zero could have counted. Its energy hasn't been tested against measurement."], "caution": "The crystal's structure or ground state is in some doubt; see the notes after the results.", "structure": {"cell": {"a": 3.781, "b": 10.535, "c": 4.444}, "sites": [["Y", "4c", 0, 0.1384, 0.25], ["Pt", "4c", 0, 0.4131, 0.25]], "relaxed_in": "r²SCAN", "starting_structure": "a calculated one from the Alexandria database"}, "values": {"unscreened_plasma_energy_of_free_electrons_eV": 4.95, "least_unscreened_plasma_energy_over_polarisations_eV": 3.81, "polarisation_of_plasmon_and_onset": "along c", "lowest_plasmon_eV": 12.0, "interband_onset_eV": null, "reflectance_percent": {"450 nm": 49, "550 nm": 47, "633 nm": 40, "650 nm": 41}, "permittivity_at_633_nm": {"ε1": 3.9, "ε2": 11}, "dip_in_reflectance": {"wavelength_nm": 620, "reflectance_percent": 40}, "interband_ε2": {"0.5 eV": 26, "0.75 eV": 32, "1 eV": 20, "1.25 eV": 19, "1.5 eV": 14, "2 eV": 11, "3 eV": 13, "5 eV": 7.8}, "colour_CIELAB": {"L*": 73, "a*": -5, "b*": -4, "C*": 7}, "sunlight_absorbed_by_an_opaque_piece_percent": 45, "daylight_through_a_10_nm_film_percent": 29, "width_of_hyperbolic_range_eV": 0.0, "absorption_of_a_small_sphere_in_water_um2_per_um3": {"400 to 700 nm": 16, "700 to 1350 nm": 8.2}, "mean_interband_ε2_from_800_to_2500_nm": 23}, "ground_state": {"method": "r²SCAN", "program": "dft", "energy_above_hull_meV_per_atom": 10, "magnetic_order": "none"}, "notes_on_the_results": {"notes": ["The free electrons' plasma energy is 4.95 eV (5.0 along a, 3.8 along b and 5.8 along c). The plasmon is given for light polarised along c, where the crystal conducts best. That polarisation's ε₁ first rises through zero at 1.59 eV, but with an ε₂ of 9.7 that is too damped to count as a plasmon. The lowest zero that is sharp, or has little loss, is the plasmon at 12.00 eV.", "Up to 8 eV, the mean ε₂ of the transitions between bands has local peaks of 32 at 0.7 eV and 17 at 2.4 eV. For light polarised along c, the ε₂ of the transitions between bands is already over 1 at 0.3 eV, the lowest energy that is looked at, so no onset is given. A clear window, in which it stays under 1 just above the plasmon, is looked for only where the plasmon lies under 5 eV.", "Between 0.5 and 5 eV, a small sphere of it in water absorbs with its most prominent peak at 1.88 eV, where its cross-section for each volume is 15 μm² per μm³ and ε is −2.0 + 10i for the polarisation that absorbs most. By 5 eV that cross-section has risen further, to 62. The sphere's plasmon needs ε₁ near −3.5 and a small ε₂.", "From 5.92 eV to 7.34 eV, ε₁ is negative for one polarisation and positive for another, and that is the widest of several such stretches. But to count as hyperbolic it has to be larger in size than ε₂ in both, and no such range is 0.05 eV wide. Within that stretch it comes nearest at 7.20 eV, where ε is −1.6 + 5.4i along a, −2.0 + 4.1i along b and 1.0 + 5.9i along c.", "The remaining notes are on the crystal's structure and ground state.", "The crystal lies 10 meV per atom above another structure of this formula, one from the Materials Project in space group Pnma."]}, "run_times": {"this_property": ["r²SCAN single point with independent-particle optics (4 atoms, 672 k-points, 336-point k-mesh for the optics, 77 bands, k·p interpolation between the k-points): 24 s on 4 vCPUs (AMD EPYC)."]}}